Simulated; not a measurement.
{"formula": "Ti5Ni3", "space_group": "I4/mcm", "property": "electric field gradients and quadrupole couplings", "method": {"name": "r²SCAN", "program": "our DFT code", "known_error": "In our tests on 74 crystals, 83 quadrupole couplings of various elements lay typically 10% from the measured ones, and within 25% four times in five, though small ones can be far off."}, "notes": ["The gradients are for atoms at rest. Vzz is the tensor's principal value of largest size. A coupling is the size of eQVzz/h, for the isotope's tabulated quadrupole moment Q (Stone, IAEA, INDC(NDS)-0833, 2021). A site's number counts its element's sites in the structure's order."], "caution": "Some of these results are doubtful; see the notes after them.", "values": {"sites": {"Ti1": {"Vzz_1e21_V_per_m2": 7.7, "asymmetry": 0.0, "Vzz_axis": "along c (towards a neighbouring Ti)", "isotope": "49Ti", "quadrupole_coupling_size_MHz": 46.0, "highest_NQR_line_MHz": 9.86}, "Ti2": {"Vzz_1e21_V_per_m2": -1.39, "asymmetry": 0.12, "Vzz_axis": "at right angles to c", "isotope": "49Ti", "quadrupole_coupling_size_MHz": 8.33, "highest_NQR_line_MHz": 1.78}, "Ni1": {"Vzz_1e21_V_per_m2": 0.87, "asymmetry": 0.0, "isotope": "61Ni", "quadrupole_coupling_size_MHz": 3.41, "highest_NQR_line_MHz": 1.71}, "Ni2": {"Vzz_1e21_V_per_m2": 2.55, "asymmetry": 0.06, "isotope": "61Ni", "quadrupole_coupling_size_MHz": 9.98, "highest_NQR_line_MHz": 5.0}}}, "structure": {"cell": {"a": 9.745, "c": 4.823}, "sites": [["Ti", "4b", 0, 0.5, 0.25], ["Ti", "16k", 0.0791, 0.2144, 0], ["Ni", "4a", 0, 0, 0.25], ["Ni", "8h", 0.1699, 0.6699, 0]], "relaxed_in": "r²SCAN", "starting_structure": "a calculated one from the Open Quantum Materials Database"}, "ground_state": {"method": "r²SCAN", "program": "our DFT code", "energy_above_hull_meV_per_atom": 50, "magnetic_order": "none"}, "notes_on_the_results": {"notes": ["The gradient at Ni1 and Ni2 is less sure than the known error says. In our repeats of gradients over 0.3 × 10²¹ V/m² that passed our other checks, our DFT code's and VASP's sizes differed by over a quarter at 17 of 48 sites of Ni and 12 of 44 of Ir, against 4% of all others.", "At Ni1 and Ni2, a coarser mesh of k-points may change the gradient by up to a quarter, or by 0.04 × 10²¹ V/m² where it is small.", "The remaining notes are on the crystal's structure and ground state.", "Another structure of this formula, one from Alexandria in space group P4/mmm, lies 25 meV per atom below the crystal."]}, "run_times": {"this_property": ["Our DFT code, r²SCAN single point with electric field gradients (16 atoms, 1,029 k-points): 31 s on 16 vCPUs (Intel Xeon).", "Our DFT code, r²SCAN single point with electric field gradients (16 atoms, 375 k-points): 1.9 min on 4 vCPUs (Intel Xeon).", "Together these used 16 vCPU-minutes."]}}